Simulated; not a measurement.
{"formula": "NbAs", "space_group": "I4_1md", "property": "Seebeck coefficient against doping and temperature", "of": {"carriers": "holes"}, "method": {"name": "Boltzmann equation at a constant relaxation time, on HSE06's bands with spin–orbit coupling, as our own script fitted them to its levels and r²SCAN's", "program": "Our DFT code and BoltzTraP2 26.3.1", "known_error": "In our tests on five undoped semimetals at 300 K, it had the wrong sign in two, and missed the measured coefficients by 8 to 79 μV/K, while it gave another, Fe₂VAl, a false gap of about 1 eV. Our only test on a doped crystal whose bands overlap by over 0.1 eV in r²SCAN was Cu₃SbSe₄, which is really a semiconductor, and there it missed measured coefficients by up to 370 μV/K."}, "notes": ["BoltzTraP2 interpolated the bands from 710 k-points that symmetry leaves distinct, and misses further points near the edges by about 3 meV.", "Each mass is that of one parabolic band with as many holes and the same conductivity or Seebeck coefficient. Those are of the holes alone, and count the undoped crystal's own among them.", "The values without an axis are for grains of all orientations side by side.", "While one sign of carrier conducts, the coefficient depends on how the relaxation time changes with energy, and not on its length. The second set of values has scattering in proportion to the density of states, which in doped crystals missed measurements by more, nearly always falling short, and sometimes had the wrong sign. Among undoped semimetals it had the measured sign in CoSi, NbP, NbAs and TaAs, but on r²SCAN's bands not in Fe₂VAl.", "Doping only moves the Fermi level in the static crystal's bands, which is crude at 10²¹ per cm³. Phonon drag and polarons are left out, and whether the crystal can be so doped or so heated isn't calculated."], "caution": "Some of these results are doubtful; see the notes after them.", "values": {"net_doping_per_cm3": [1e+18, 1e+19, 1e+20, 1e+21], "seebeck_coefficient_microvolt_per_K": {"300 K": [1, 19, 70, 30], "600 K": [0, 5, 50, 56], "900 K": [-4, -1, 22, 70]}, "seebeck_coefficient_with_scattering_by_density_of_states_microvolt_per_K": {"300 K": [40, 41, 15, 0], "600 K": [31, 30, 22, -3], "900 K": [24, 23, 20, 0]}, "seebeck_coefficient_by_axis_microvolt_per_K": {"a": {"300 K": [0, 17, 69, 31], "600 K": [0, 6, 50, 56], "900 K": [-1, 2, 24, 70]}, "c": {"300 K": [13, 33, 77, 26], "600 K": [-4, 3, 51, 55], "900 K": [-22, -19, 7, 71]}}, "conductivity_over_relaxation_time_1e18_per_ohm_m_s": {"300 K": [16, 16, 29, 93], "600 K": [31, 31, 34, 90], "900 K": [46, 46, 47, 86]}, "conductivity_over_relaxation_time_by_axis_1e18_per_ohm_m_s": {"a": {"300 K": [21, 21, 37, 120], "600 K": [40, 40, 45, 120], "900 K": [60, 60, 62, 110]}, "c": {"300 K": [5.5, 5.7, 11, 34], "600 K": [12, 12, 13, 34], "900 K": [18, 18, 19, 33]}}, "undoped_seebeck_coefficient_microvolt_per_K": {"300 K": -1, "600 K": -1, "900 K": -4}, "undoped_seebeck_coefficient_with_scattering_by_density_of_states_microvolt_per_K": {"300 K": 40, "600 K": 31, "900 K": 24}, "undoped_seebeck_coefficient_by_axis_microvolt_per_K": {"a": {"300 K": -2, "600 K": 0, "900 K": -1}, "c": {"300 K": 11, "600 K": -4, "900 K": -22}}, "undoped_conductivity_over_relaxation_time_1e18_per_ohm_m_s": {"300 K": 16, "600 K": 31, "900 K": 46}, "undoped_conductivity_over_relaxation_time_by_axis_1e18_per_ohm_m_s": {"a": {"300 K": 21, "600 K": 40, "900 K": 60}, "c": {"300 K": 5.5, "600 K": 12, "900 K": 18}}, "undoped_carriers_of_each_sign_per_cm3": {"300 K": 2.6e+19, "600 K": 8.5e+19, "900 K": 1.9e+20}, "fermi_level_below_the_valence_band_top_eV": {"300 K": [0.09, 0.1, 0.16, 0.35], "600 K": [0.1, 0.11, 0.14, 0.33], "900 K": [0.12, 0.12, 0.14, 0.32]}, "conductivity_mass_in_electron_masses": {"300 K": [0.076, 0.078, 0.1, 0.3], "600 K": [0.13, 0.13, 0.15, 0.31], "900 K": [0.2, 0.2, 0.21, 0.34]}, "seebeck_mass_in_electron_masses": {"300 K": [0.52, 0.54, 0.61, 1.0], "600 K": [0.68, 0.69, 0.72, 0.98], "900 K": [0.82, 0.82, 0.84, 0.96]}, "highest_power_factor_over_relaxation_time_1e10_W_per_m_K2_s": {"300 K": 15, "600 K": 31, "900 K": 43}, "doping_at_that_power_factor_per_cm3": {"300 K": 1e+20, "600 K": 5e+20, "900 K": 1e+21}, "seebeck_coefficient_at_that_power_factor_microvolt_per_K": {"300 K": 64, "600 K": 70, "900 K": 70}, "overlap_of_these_bands_eV": 0.11}, "structure": {"cell": {"a": 3.458, "c": 11.763}, "sites": [["Nb", "4a", 0, 0, 0], ["As", "4a", 0, 0, 0.4178]], "relaxed_in": "r²SCAN", "starting_structure": "a measured one from the Crystallography Open Database"}, "ground_state": {"method": "r²SCAN", "program": "our DFT code", "energy_above_hull_meV_per_atom": 0, "magnetic_order": "none"}, "notes_on_the_results": {"notes": ["The bands are r²SCAN's, corrected by a fit to HSE06's own levels at 66 k-points. Near the edges the fit misses a point that is left out of it by about 14 meV, on average.", "The bands have an overlap of 0.11 eV, against an overlap of 0.11 eV in r²SCAN with spin–orbit coupling. A narrow gap or an overlap can change much with the method, and these results with it.", "Within 0.3 eV of their top, the valence bands have maxima at a point near k = (0.22, 0, 1) (4 valleys, with one spin), at a point near k = (0.22, 0, 1) (4 valleys, with one spin, 0.09 eV lower), at a point near k = (0.37, 0, 0.56) (8 valleys, with one spin, 0.09 eV lower) and at a point near k = (0.44, 0, 0.64) (8 valleys, with one spin, 0.09 eV lower). Here k is in the reciprocal axes of the conventional cell. Valleys with a barrier of under 15 meV between them count as one. Where the coupling parts the spins, a valley that is named for a point may lie beside it.", "If the real crystal has a gap, even HSE06 may leave it too narrow or closed, since the structure was relaxed without one, which can move the bonds that set it.", "The undoped crystal's own electrons and holes change the coefficient by 10 μV/K or more up to 10²⁰ per cm³ at 300 K, up to 10²⁰ at 600 K and up to 10²¹ at 900 K, and the second set's often at heavier doping and lower temperature too. Those values, of which some even have their sign reversed, hang on the overlap, and on giving electrons and holes the same relaxation time.", "The undoped values hang on the overlap, and the coefficient above all on the assumption that electrons and holes have the same relaxation time. At 300, 600 and 900 K the two sets disagree even in its sign, so the bands alone don't settle it.", "The highest power factor is sought among the dopings of 10¹⁷ to 10²¹ per cm³ that give the coefficient the carriers' own sign, and leave the Fermi level within 0.5 eV of the overlap. At 900 K it is still rising at one of those limits. At 300, 600 and 900 K its coefficient is under 100 μV/K in size, so the carriers' own conduction of heat would leave a poor thermoelectric.", "The remaining notes are on the crystal's structure and ground state.", "Only estimates put some other structures of this formula higher, so one may still be lower. They rest partly on a stored DFT result in ABINIT's r²SCAN, shifted by a fit to the scale of our DFT code's r²SCAN, and partly on a structure that a learned potential relaxed, and DFT didn't.", "The ground state's bands, in r²SCAN, touch or overlap only slightly, and that functional can close a real gap."]}, "run_times": {"this_property": ["Our DFT code, r²SCAN+SOC single point with band energies, 7 runs (4 atoms, 800 k-points): from 17 s (bands at 60 k-points) to 48 s (bands at 126 k-points) on 16 vCPUs (Intel Xeon), summing to 2.9 min.", "Our DFT code, r²SCAN+SOC single point with band energies, 3 runs (4 atoms, 800 k-points): from 35 s (bands at 9 k-points) to 37 s (bands at 32 k-points) on 4 vCPUs (Intel Xeon), summing to 1.8 min.", "Gaussian-process model of a hybrid's correction to the bands, 4 runs: 4 to 6 s each on 4 vCPUs, summing to 18 s.", "Our DFT code, HSE06+SOC single point with band energies, 3 runs (4 atoms, 147 k-points, light settings): from 3.3 min to 4.3 min (both of those: bands at 14 k-points) on 16 vCPUs (Intel Xeon), summing to 12 min.", "BoltzTraP2, band interpolation and Boltzmann transport (4 atoms, 8 bands, 710 irreducible k-points): 39 s on 4 vCPUs (Intel Xeon).", "BoltzTraP2, band interpolation and search for valleys (4 atoms, 8 bands, 710 irreducible k-points): 37 s on 4 vCPUs (AMD EPYC).", "Together these used 4.1 vCPU-hours."]}}